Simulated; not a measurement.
{"formula": "Cr2AlSi3", "space_group": "P4mm", "property": "electric field gradients and quadrupole couplings", "method": {"name": "r²SCAN", "program": "dft", "known_error": "In our tests on 74 crystals, none a known magnet or with a U, 83 quadrupole couplings lay typically 10% from the measured ones, but small ones can be far off, and in four salts with nearly degenerate d orbitals Fe's Mössbauer splittings were mostly 1.6 to 3 times too large."}, "notes": ["The gradients are for atoms at rest. Vzz is the tensor's principal value of largest size. A coupling is the size of eQVzz/h, for the isotope's tabulated quadrupole moment Q (Stone, IAEA, INDC(NDS)-0833, 2021). A site's number counts its element's sites in the structure's order.", "The gradients are those of the magnetic state, whose order, uneven filling of the orbitals or slight distortion can give a site a gradient or an asymmetry that the structure's symmetry forbids. Where it makes a site's atoms differ, the largest is given. An NQR line leaves out the hyperfine field of that order, which would split it.", "The remaining notes are on the crystal's structure and ground state.", "r²SCAN puts the magnetic metals Cr, Fe and Co too low in energy beside many of their compounds, so one that has been made can seem unstable, most of all where that element is among its competing phases.", "r²SCAN can give a metal moments that are too large, or that the real one lacks, and can choose the wrong order."], "caution": "The crystal's structure or ground state is in some doubt; see the notes after the results.", "structure": {"cell": {"a": 3.059, "c": 7.769}, "sites": [["Cr", "1a", 0, 0, 0], ["Cr", "1b", 0.5, 0.5, 0.4775], ["Al", "1a", 0, 0, 0.6554], ["Si", "1a", 0, 0, 0.3295], ["Si", "1b", 0.5, 0.5, 0.1573], ["Si", "1b", 0.5, 0.5, 0.8388]], "relaxed_in": "r²SCAN", "starting_structure": "a guess, made by putting other elements into another crystal's structure, and relaxing or resizing it with learned potentials"}, "values": {"sites": {"Cr1": {"Vzz_1e21_V_per_m2": -5.31, "asymmetry": 0.0, "isotope": "53Cr", "quadrupole_coupling_size_MHz": 19.3, "highest_NQR_line_MHz": 9.63}, "Cr2": {"Vzz_1e21_V_per_m2": -0.6, "asymmetry": 0.0, "isotope": "53Cr", "quadrupole_coupling_size_MHz": 2.17, "highest_NQR_line_MHz": 1.09}, "Al": {"Vzz_1e21_V_per_m2": -1.5, "asymmetry": 0.0, "Vzz_axis": "along c (along its bonds to Cr and Si)", "isotope": "27Al", "quadrupole_coupling_size_MHz": 5.31, "highest_NQR_line_MHz": 1.59}, "Si1": {"Vzz_1e21_V_per_m2": -1.3, "asymmetry": 0.0}, "Si2": {"Vzz_1e21_V_per_m2": -1.94, "asymmetry": 0.0}, "Si3": {"Vzz_1e21_V_per_m2": -0.36, "asymmetry": 0.0}}}, "ground_state": {"method": "r²SCAN", "program": "dft", "energy_above_hull_meV_per_atom": 43, "magnetic_order": "ferromagnetic", "kind_of_order_is_decided_in_this_method": false}, "notes_on_the_results": {"notes": ["By Löwdin's projections, Al's p orbital along the axis of Vzz holds 0.80 electrons, and the two across it 0.71 each on average. These counts move charge from anions to cations, so they compare only between sites with like neighbours, and to about 0.03 electron. In our tests an imbalance of under 0.2 electron followed the gradient poorly.", "At Cr1, Cr2, Si1, Si2 and Si3, a coarser mesh of k-points may change the gradient by up to a quarter, or by 0.04 × 10²¹ V/m² where it is small.", "The remaining notes are on the crystal's structure and ground state.", "The magnetic order is undecided, since the lowest states are too close to rank with confidence."]}, "run_times": {"this_property": ["r²SCAN single point with electric field gradients, 2 runs (6 atoms, spin-polarised): 24 s (2,560 k-points) and 40 s (5,488 k-points) on 16 vCPUs (AMD EPYC).", "r²SCAN single point (6 atoms, 1,152 k-points, spin-polarised): 55 s on 4 vCPUs (AMD EPYC).", "Together these used 21 vCPU-minutes."]}}